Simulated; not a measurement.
{"formula": "Ba2HgF6", "space_group": "Immm", "property": "electric field gradients and quadrupole couplings", "method": {"name": "r²SCAN", "program": "dft", "known_error": "These runs use's own PAW data, which differ from the ground state's."}, "notes": ["The gradients are for atoms at rest. Vzz is the tensor's principal value of largest size. A coupling is the size of eQVzz/h, for the isotope's tabulated quadrupole moment Q (Stone, IAEA, INDC(NDS)-0833, 2021). A site's number counts its element's sites in the structure's order.", "Spin–orbit coupling is left out, which can move the gradients at and beside Hg. In our tests it moved some heavy elements' by next to nothing, and Bi's in Bi₂Se₃ by over half.", "We haven't compared a gradient at Hg with measurement, so the known error doesn't cover it.", "The remaining notes are on the crystal's structure and ground state.", "The gap of a halide in r²SCAN is typically 25 to 35% too narrow, by our tests.", "With spin–orbit coupling a gap in r²SCAN is usually too narrow, so it needn't be nearer the real one than the gap without."], "caution": "Some of these results are doubtful; see the notes after them.", "values": {"sites": {"Ba": {"Vzz_1e21_V_per_m2": -2.42, "asymmetry": 0.67, "isotope": "137Ba", "quadrupole_coupling_size_MHz": 13.8, "highest_NQR_line_MHz": 7.42}, "Hg": {"Vzz_1e21_V_per_m2": -4.57, "asymmetry": 0.34, "Vzz_axis": "along c", "isotope": "201Hg", "quadrupole_coupling_size_MHz": 42.7, "highest_NQR_line_MHz": 21.8}, "F1": {"Vzz_1e21_V_per_m2": 3.97, "asymmetry": 0.91}, "F2": {"Vzz_1e21_V_per_m2": 4.79, "asymmetry": 0.05}}}, "structure": {"cell": {"a": 4.257, "b": 5.994, "c": 12.566}, "sites": [["Ba", "4i", 0, 0, 0.337], ["Hg", "2a", 0, 0, 0], ["F", "4h", 0, 0.274, 0.5], ["F", "8l", 0, 0.2365, 0.1554]], "relaxed_in": "r²SCAN", "starting_structure": "a calculated one from the Alexandria database"}, "ground_state": {"method": "r²SCAN", "program": "dft", "energy_above_hull_meV_per_atom": 42, "magnetic_order": "none"}, "notes_on_the_results": {"notes": ["Where the asymmetry is near 1, Vzz's sign and axis say little.", "The remaining notes are on the crystal's structure and ground state.", "The crystal lies 42 meV per atom above another structure of this formula, one from our own calculations in space group P-3."]}, "run_times": {"this_property": ["r²SCAN single point with electric field gradients (9 atoms, 243 k-points): 13 s on 4 vCPUs (Intel Xeon)."]}}